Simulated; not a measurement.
{"formula": "NH4BeCl3", "space_group": "P1", "property": "effective masses", "method": {"name": "r²SCAN+rVV10 without spin–orbit coupling or phonons, as the bare bands' conductivity masses, averaged over each edge's carriers at 300 K", "program": "The DFT code and BoltzTraP2 26.3.1", "known_error": "We have no test on bands as narrow as its holes', whose masses depend strongly on the functional, and whose real carriers often hop as small polarons, while in our tests the electrons' masses of 12 semiconductors were 8% off HSE06's."}, "notes": ["A carrier's mass is the harmonic mean over directions.", "The distance to the next band is the least at one k-point, among the states within 0.1 eV of the edge.", "A density-of-states mass gives the effective density of states at 300 K, and can lie under the conductivity mass where a band isn't parabolic.", "Values are capped at 50 mₑ. A heavier mass is only rough, and the interpolation's noise can make it far too light.", "Coordinates of k are in the reciprocal axes of the conventional cell.", "The remaining notes are on the crystal's structure and ground state.", "The gap in r²SCAN+rVV10 is typically 20 to 30% too narrow, by our tests."], "caution": "The crystal's structure or ground state is in some doubt; see the notes after the results.", "structure": {"cell": {"a": 5.727, "b": 7.334, "c": 11.663, "alpha": 89.32, "beta": 87.02, "gamma": 89.42}, "sites": [["N", "1a", 0, 0, 0], ["N", "1a", -0.1045, 0.4741, 0.4881], ["N", "1a", 0.4567, 0.9618, 0.2712], ["N", "1a", 0.4401, 0.488, 0.7872], ["H", "1a", -0.0155, 0.9306, 0.0771], ["H", "1a", 0.1449, 0.0805, -0.0003], ["H", "1a", 0.3152, 1.0477, 0.2772], ["H", "1a", 0.0294, 0.5664, 0.4847], ["H", "1a", -0.0984, 0.3983, 0.4141], ["H", "1a", 0.4335, 0.8614, 0.3327], ["H", "1a", 0.606, 1.0349, 0.2842], ["H", "1a", 0.4309, 0.5781, 0.7197], ["H", "1a", 0.4695, 0.9043, 0.1913], ["H", "1a", 0.4289, 0.5605, 0.8626], ["H", "1a", 0.3032, 0.3987, 0.7853], ["H", "1a", 0.5954, 0.4159, 0.782], ["H", "1a", 0.852, 0.0789, -0.0095], ["H", "1a", 0.9141, 0.3874, 0.5568], ["H", "1a", 0.7383, 0.5431, 0.4957], ["H", "1a", 1.0174, -0.092, 0.9338], ["Be", "1a", -0.1649, 0.989, 0.7083], ["Be", "1a", 0.2053, 0.6079, 0.135], ["Be", "1a", 0.4928, 0.9796, 0.5655], ["Be", "1a", 0.7065, 0.3555, 0.1399], ["Cl", "1a", 0.4174, 0.7424, 0.0211], ["Cl", "1a", 0.4443, 0.4813, 0.2392], ["Cl", "1a", 0.3714, 0.2032, 0.4956], ["Cl", "1a", 0.4762, 0.9924, 0.7416], ["Cl", "1a", 0.3895, 0.7275, 0.5176], ["Cl", "1a", 0.5265, 0.2141, 0.0275], ["Cl", "1a", 0.8939, 0.2181, 0.2554], ["Cl", "1a", 0.9699, 0.4763, 0.0364], ["Cl", "1a", 0.8522, 0.9734, 0.5324], ["Cl", "1a", 0.9441, 0.2375, 0.7553], ["Cl", "1a", 0.9562, 0.7601, 0.7758], ["Cl", "1a", 0.9987, 0.7536, 0.2432]], "relaxed_in": "r²SCAN+rVV10", "starting_structure": "a calculated one from the Alexandria database"}, "values": {"electron_mass_mₑ": 0.47, "electron_masses_by_direction_mₑ": {"at 27° from b": 0.44, "at 9° from [01−1]": 0.46, "at 11° from the normal to the bc plane": 0.52}, "electron_density_of_states_mass_mₑ": 0.46, "effective_density_of_conduction_states_at_300_K_per_cm3": 7.9e+18, "conduction_bottom_at": "Γ", "distance_to_the_next_conduction_band_eV": 1.08, "hole_mass_mₑ": 11, "hole_masses_by_direction_mₑ": {"along a": 5.9, "at 5° from the normal to the ac plane": 12, "at 6° from the normal to the ab plane": "over 50"}, "hole_density_of_states_mass_mₑ": 7.3, "effective_density_of_valence_states_at_300_K_per_cm3": 5e+20, "valence_top_at": "zone-boundary point k = (0.5, 0, 0)", "distance_to_the_next_valence_band_eV": 0.05}, "ground_state": {"method": "r²SCAN+rVV10", "program": "dft", "energy_above_hull_meV_per_atom": 13, "magnetic_order": "none"}, "notes_on_the_results": {"notes": ["Holes, whose edge lies at the zone-boundary point k = (0.5, 0, 0): 5.93 mₑ along a, 12.1 at 5° from the normal to the ac plane and 85 at 6° from the normal to the ab plane, with a harmonic mean of 11.4. Their density-of-states mass, with all bands and valleys, is 7.30 mₑ. At the edge's own wavevector, the next band lies 0.08 eV lower. Among the states within 0.1 eV of the edge, that vertical distance falls to about 0.05 eV.", "The remaining notes are on the crystal's structure and ground state.", "The crystal's relaxation moved far from the starting structure."]}, "run_times": {"this_property": ["r²SCAN+rVV10 single point with band energies, 6 runs (36 atoms, 24 k-points): from 8 s (bands at 32 k-points) to 66 s (bands at 320 k-points) on 16 vCPUs, summing to 3.5 min.", "BoltzTraP2, band interpolation and Boltzmann transport (36 atoms, 8 bands, 615 irreducible k-points): 20 s on 4 vCPUs (AMD EPYC).", "Together these used 57 vCPU-minutes."]}}